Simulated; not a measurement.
{"formula": "NaGaCl4", "space_group": "P2_12_12_1", "property": "Seebeck coefficient against doping and temperature", "of": {"carriers": "electrons"}, "method": {"name": "Boltzmann equation at a constant relaxation time, on HSE06's bands with spin–orbit coupling, as our own script fitted them to its levels and r²SCAN's", "program": "The DFT code and BoltzTraP2 26.3.1", "known_error": "In our only tests with gaps over 1 eV in r²SCAN, on three oxides and TiCoSb, whose gaps reach 2.2 eV, it fell short of all 14 measured coefficients, typically by a third. Our checks add no k-points between the lines that a note describes, so a value can occasionally be off by several times what they show, above all where many bands cross near an edge, as in a supercell."}, "notes": ["Each mass is that of one parabolic band with as many electrons and the same conductivity or Seebeck coefficient.", "The values without an axis are for grains of all orientations side by side.", "While one sign of carrier conducts, the coefficient depends on how the relaxation time changes with energy, and not on its length. The second set of values has scattering in proportion to the density of states, which in doped crystals missed measurements by more, nearly always falling short, and sometimes had the wrong sign.", "The highest power factor is sought among the dopings of 10¹⁷ to 10²¹ per cm³ that give the coefficient the carriers' own sign, and leave the Fermi level within 0.5 eV of the gap.", "Doping only moves the Fermi level in the static crystal's bands, which is crude at 10²¹ per cm³. Phonon drag and polarons are left out, and whether the crystal can be so doped or so heated isn't calculated.", "The remaining notes are on the crystal's structure and ground state.", "The gap of a halide in r²SCAN+rVV10 is typically 25 to 35% too narrow, by our tests."], "caution": "Some of these results are doubtful; see the notes after them.", "values": {"net_doping_per_cm3": [1e+18, 1e+19, 1e+20, 1e+21], "seebeck_coefficient_microvolt_per_K": {"300 K": [-408, -217, -70, null], "600 K": [-499, -303, -129, null], "900 K": [-554, -357, -172, -41]}, "seebeck_coefficient_with_scattering_by_density_of_states_microvolt_per_K": {"300 K": [-360, -173, -41, null], "600 K": [-446, -252, -82, null], "900 K": [-496, -300, -117, 20]}, "seebeck_coefficient_by_axis_microvolt_per_K": {"a": {"300 K": [-408, -217, -71, null], "600 K": [-499, -303, -128, null], "900 K": [-552, -356, -171, -32]}, "b": {"300 K": [-408, -217, -70, null], "600 K": [-499, -303, -128, null], "900 K": [-554, -357, -173, -40]}, "c": {"300 K": [-408, -217, -71, null], "600 K": [-499, -304, -129, null], "900 K": [-555, -358, -174, -51]}}, "conductivity_over_relaxation_time_1e18_per_ohm_m_s": {"300 K": [0.053, 0.52, 4.8, null], "600 K": [0.049, 0.49, 4.6, null], "900 K": [0.045, 0.45, 4.2, 24]}, "conductivity_over_relaxation_time_by_axis_1e18_per_ohm_m_s": {"a": {"300 K": [0.055, 0.54, 5.0, null], "600 K": [0.051, 0.51, 4.7, null], "900 K": [0.047, 0.47, 4.4, 23]}, "b": {"300 K": [0.053, 0.53, 4.9, null], "600 K": [0.05, 0.5, 4.6, null], "900 K": [0.046, 0.46, 4.3, 25]}, "c": {"300 K": [0.05, 0.5, 4.6, null], "600 K": [0.047, 0.47, 4.4, null], "900 K": [0.043, 0.43, 4.0, 24]}}, "fermi_level_above_the_conduction_band_bottom_eV": {"300 K": [-0.06, 0.01, 0.14, null], "600 K": [-0.17, -0.05, 0.12, null], "900 K": [-0.31, -0.13, 0.09, 0.47]}, "conductivity_mass_in_electron_masses": {"300 K": [0.53, 0.54, 0.59, null], "600 K": [0.57, 0.57, 0.62, null], "900 K": [0.62, 0.62, 0.67, 1.2]}, "seebeck_mass_in_electron_masses": {"300 K": [0.51, 0.51, 0.52, null], "600 K": [0.52, 0.52, 0.53, null], "900 K": [0.53, 0.53, 0.54, 0.46]}, "highest_power_factor_over_relaxation_time_1e10_W_per_m_K2_s": {"300 K": 2.9, "600 K": 7.6, "900 K": 13}, "doping_at_that_power_factor_per_cm3": {"300 K": 3e+19, "600 K": 8e+19, "900 K": 1e+20}, "seebeck_coefficient_at_that_power_factor_microvolt_per_K": {"300 K": -131, "600 K": -141, "900 K": -148}, "gap_of_these_bands_eV": 5.86}, "structure": {"cell": {"a": 6.125, "b": 9.675, "c": 10.06}, "sites": [["Na", "4a", 0.0594, 0.0373, 0.3684], ["Ga", "4a", 0.0339, 0.7369, 0.7128], ["Cl", "4a", 0.1371, 0.5586, 0.5966], ["Cl", "4a", 0.1722, 0.7293, 0.913], ["Cl", "4a", 0.1751, 0.9246, 0.6245], ["Cl", "4a", 0.1769, 0.7568, 0.2844]], "relaxed_in": "r²SCAN+rVV10", "starting_structure": "a calculated one from the Materials Project"}, "ground_state": {"method": "r²SCAN+rVV10", "program": "dft", "energy_above_hull_meV_per_atom": 0, "magnetic_order": "none"}, "notes_on_the_results": {"notes": ["The bands are r²SCAN's, corrected by a fit to HSE06's own levels at 36 k-points. Near the edges the fit misses a point that is left out of it by about 2 meV, on average.", "The bands have a gap of 5.86 eV, against a gap of 5.03 eV in r²SCAN with spin–orbit coupling.", "Within 0.3 eV of their bottom, the conduction bands have minima at Γ (one valley).", "The sums count the calculated bands' states within 1.2 eV of the band edges, with BoltzTraP2's limit on the Fermi function's argument (fd._FD_XMAX) set to 60. For the second set, our script finds the mean squared velocity at each energy in bins of 0.005 meV, on up to eight randomly shifted k-meshes.", "BoltzTraP2 interpolated the bands from 205 k-points that symmetry leaves distinct, and misses further points near the edges by about 1 meV. The crystal's lattice planes lie up to 10.1 Å apart, so each k-point near a band edge was put on a line of 12 across the zone, at right angles to those planes. As a check, the sums were repeated with lines of half as many, and with a Fourier series that is smoother from one line to the next, each time with other random shifts. That changes the given tables of Seebeck coefficients and conductivities by 5% or less, with a coefficient's size taken as at least 86 μV/K and at most 500.", "A null Seebeck coefficient at one doping is where the Fermi level would lie over 0.5 eV beyond the gap, which wasn't calculated."]}, "run_times": {"this_property": ["r²SCAN single point (24 atoms, 16 k-points): 15 s on 4 vCPUs (AMD EPYC).", "r²SCAN single point (24 atoms, 72 k-points): 18 s on 16 vCPUs (AMD EPYC).", "r²SCAN single point with band energies (24 atoms, 16 k-points, bands at 54 k-points): 25 s on 16 vCPUs (AMD EPYC).", "r²SCAN single point with band energies (24 atoms, 16 k-points, bands at 4 k-points): 19 s on 4 vCPUs (AMD EPYC).", "r²SCAN+SOC single point with band energies, 5 runs (24 atoms, 16 k-points): from 14 s (bands at 4 k-points) to 2.4 min (bands at 20 k-points) on 16 vCPUs, summing to 5.9 min.", "Gaussian-process model of a hybrid's correction to the bands, 3 runs: 1 to 2 s each on 4 vCPUs (AMD EPYC), summing to 5 s.", "HSE06+SOC single point with band energies, 5 runs (24 atoms, 12 k-points, bands at 6 k-points, light settings): 3.6 to 8.6 min each on 32 vCPUs (Intel Xeon), summing to 28 min.", "r²SCAN+SOC single point with band energies, 2 runs (24 atoms, 16 k-points): 1.9 min (bands at 70 k-points) and 3.0 min (bands at 71 k-points) on 16 vCPUs (Intel Xeon).", "BoltzTraP2, band interpolation and Boltzmann transport, 3 runs (24 atoms, 58 bands): from 38 s (205 irreducible k-points) to 46 s (143 irreducible k-points) on 4 vCPUs (AMD EPYC), summing to 2.1 min.", "BoltzTraP2, band interpolation and search for valleys (24 atoms, 58 bands, 70 irreducible k-points): 4 s on 4 vCPUs (AMD EPYC).", "Together these used 18 vCPU-hours."]}}